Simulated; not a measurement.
{"formula": "SrBiGaO5", "space_group": "C2/c", "property": "electric field gradients and quadrupole couplings", "method": {"name": "r²SCAN", "program": "dft", "known_error": "In our tests on 74 crystals, 83 quadrupole couplings of various elements lay typically 10% from the measured ones, and within 25% four times in five, though small ones can be far off."}, "notes": ["The gradients are for atoms at rest. Vzz is the tensor's principal value of largest size. A coupling is the size of eQVzz/h, for the isotope's tabulated quadrupole moment Q (Stone, IAEA, INDC(NDS)-0833, 2021, and for Bi arXiv:2503.19488). A site's number counts its element's sites in the structure's order. The gradients are calculated with harder PAW data than usual, which can change the gradients at elements other than Bi by about a tenth.", "Spin–orbit coupling is left out, which can move the gradients at and beside Bi. In our tests it moved some heavy elements' by next to nothing, and Bi's in Bi₂Se₃ by over half.", "The remaining notes are on the crystal's structure and ground state.", "The gap in r²SCAN is typically 20 to 30% too narrow, by our tests."], "caution": "Some of these results are doubtful; see the notes after them.", "structure": {"cell": {"a": 7.015, "b": 9.51, "c": 7.6, "beta": 114.2}, "sites": [["Sr", "4e", 0, 0.3388, 0.25], ["Bi", "4a", 0, 0, 0], ["Ga", "4e", 0, 0.6887, 0.25], ["O", "4e", 0, 0.083, 0.25], ["O", "8f", 0.1067, 0.2041, 0.6089], ["O", "8f", 0.1869, 0.4383, 0.9207]], "relaxed_in": "r²SCAN", "starting_structure": "a calculated one from the Alexandria database"}, "values": {"sites": {"Sr": {"Vzz_1e21_V_per_m2": 13.0, "asymmetry": 0.26, "isotope": "87Sr", "quadrupole_coupling_size_MHz": 96.0, "highest_NQR_line_MHz": 15.9}, "Bi": {"Vzz_1e21_V_per_m2": -7.25, "asymmetry": 0.91, "Vzz_axis": "at 19° to its shortest bond (to O)", "isotope": "209Bi", "quadrupole_coupling_size_MHz": 74.0, "highest_NQR_line_MHz": 11.5}, "Ga": {"Vzz_1e21_V_per_m2": 3.18, "asymmetry": 0.37, "isotope": "69Ga", "quadrupole_coupling_size_MHz": 13.2, "highest_NQR_line_MHz": 6.73}, "O1": {"Vzz_1e21_V_per_m2": 12.7, "asymmetry": 0.63, "isotope": "17O", "quadrupole_coupling_size_MHz": 7.86, "highest_NQR_line_MHz": 2.21}, "O2": {"Vzz_1e21_V_per_m2": 9.65, "asymmetry": 0.51, "isotope": "17O", "quadrupole_coupling_size_MHz": 5.97, "highest_NQR_line_MHz": 1.71}, "O3": {"Vzz_1e21_V_per_m2": 11.1, "asymmetry": 0.42, "isotope": "17O", "quadrupole_coupling_size_MHz": 6.85, "highest_NQR_line_MHz": 1.99}}}, "ground_state": {"method": "r²SCAN", "program": "dft", "energy_above_hull_meV_per_atom": 10, "magnetic_order": "none"}, "notes_on_the_results": {"notes": ["By Löwdin's projections, Bi's p orbital along the axis of Vzz holds 0.54 electrons, and the two across it 0.55 each on average. These counts move charge from anions to cations, so they compare only between sites with like neighbours, and to about 0.03 electron. In our tests an imbalance of under 0.2 electron followed the gradient poorly.", "Where the asymmetry is near 1, Vzz's sign and axis say little."]}, "run_times": {"this_property": ["r²SCAN single point with electric field gradients (16 atoms, 180 k-points, 800 eV cutoff): 27 s on 16 vCPUs (AMD EPYC).", "r²SCAN single point (16 atoms, 180 k-points): 13 s on 16 vCPUs (AMD EPYC).", "Together these used 11 vCPU-minutes."]}}